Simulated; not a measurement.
{"formula": "Co2FePaO6", "space_group": "R3", "property": "band gap", "method": {"name": "HSE06, without phonons or spin–orbit coupling, but for the values that name the coupling", "program": "dft", "known_error": "In our tests on 44 magnetic insulators of 3d metals, HSE06 missed the measured gap, mostly an edge of absorption, by 0.7 eV on average, and was usually too wide."}, "notes": ["The least direct gap is taken within one spin.", "HSE06's band edges were sought on its k-mesh, at points where the ground state's bands lie at or near their edges, and where its own levels pointed to a narrower gap. So a place that symmetry doesn't fix is usually taken from those bands, and is only rough.", "Excitations within a partly filled d shell can absorb light far below this gap.", "That is with the moments along c, and is only an estimate, since a magnet's band edges may be other states in the two methods.", "Coordinates of k are in the reciprocal axes of the conventional cell.", "The remaining notes are on the crystal's structure and ground state.", "Few compounds of Pa have been made, so a missing competing phase is likelier than usual.", "r²SCAN+U can choose the wrong magnetic order, or give one to a crystal that really has none."], "caution": "Some of these results are doubtful; see the notes after them.", "values": {"band_gap_eV": 3.03, "gap_type": "indirect, but nearly direct", "valence_top_at": "near k = (0.13, 0.38, 1.08)", "conduction_bottom_at": "zone-boundary point k = (0, 0.5, 1)", "least_direct_gap_eV": 3.04, "least_direct_gap_at": "near k = (0.49, −0.42, 0.76)", "band_gap_with_spin_orbit_eV": 2.94, "sizes_of_the_largest_moments_within_atomic_spheres_μB": {"Fe": 4.04, "Co": 2.57}}, "structure": {"cell": {"a": 5.313, "c": 14.295}, "sites": [["Co", "3a", 0, 0, 0], ["Co", "3a", 0, 0, 0.5029], ["Fe", "3a", 0, 0, 0.7121], ["Pa", "3a", 0, 0, 0.213], ["O", "9b", 0.0363, 0.3797, 0.2799], ["O", "9b", 0.0261, 0.6789, 0.7765]], "relaxed_in": "r²SCAN+U (U = 2.3 eV on Co and 2.5 eV on Fe)", "starting_structure": "a calculated one from the Alexandria database"}, "ground_state": {"method": "r²SCAN+U", "program": "dft", "energy_above_hull_meV_per_atom": 70, "band_gap_eV": 2.19, "band_gap_with_spin_orbit_eV": 2.1, "magnetic_order": "ferrimagnetic"}, "notes_on_the_results": {"notes": ["At their nearest, the two edges' k-points lie 0.18 Å⁻¹ apart.", "Both edges belong to the minority spin.", "HSE06's state is the lower of two that were found with the d or f orbitals filled differently, by 113 meV per atom.", "The gap with spin–orbit coupling is HSE06's, less the 0.09 eV that the coupling takes from the gap in r²SCAN+U on this structure."]}, "run_times": {"this_property": ["HSE06 single point with band energies, 2 runs (10 atoms, 4×4×4 k-mesh, bands at 4 k-points, spin-polarised): 71 to 80 s each on 16 vCPUs.", "PBEsol+U single point, 8 runs (10 atoms, 25 k-points, spin-polarised): 4 to 44 s each on 4 vCPUs (AMD EPYC), summing to 3.3 min.", "PBEsol+U search for the lowest filling of the orbitals (10 atoms, 25 k-points, spin-polarised, light settings): 15 s on 4 vCPUs (AMD EPYC).", "Together these used 54 vCPU-minutes."]}}